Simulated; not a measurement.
{"formula": "Ca2Ni3IrP4", "space_group": "P-4m2", "property": "relaxed structure and formation energy", "method": {"name": "r²SCAN", "program": "dft", "known_error": "On magnetic metals in our tests, it missed measured formation enthalpies by 0.08 eV per atom and volumes by 2% on average. Its competing phases and elements may have used any of our builds. Put on one zero, their energies agreed within 0.13 meV per atom in nine of ten, but about one magnetic run in fifty ended in another state."}, "notes": ["A learned potential took the relaxation's first steps, and DFT finished it. No distortion of lower symmetry was looked for, except any that an order of spins or orbitals brings, so the crystal may be unstable against one.", "The values with spin–orbit coupling rest on a further run, with no atom moved and the spins started along c. All the others leave it out.", "The hull is built from a list of measured and predicted phases of these elements, in the same method. Most of those were relaxed by a learned potential and then loosely by DFT, which in a few left the potential's cell as it was.", "In our tests the cohesive energies of 22 transition metals missed by 0.4 eV per atom on average, and a compound carries its elements' errors in proportion.", "The states at the Fermi level are averaged over about 0.1 eV.", "A label such as Ni1 counts that element's sites, in the structure's order.", "Our list of phases has no other structure of this formula, so none was compared.", "r²SCAN can give a metal moments that are too large, or that the real one lacks, and can choose the wrong order."], "caution": "Some of these results are doubtful; see the notes after them.", "values": {"formation_energy_eV_per_atom": -0.879, "energy_above_hull_meV_per_atom": 73, "cohesive_energy_eV_per_atom": 4.76, "band_gap_eV": 0.0, "states_at_fermi_level_per_eV_per_atom": 0.4, "unenhanced_sommerfeld_coefficient_mJ_per_K2_per_mol_of_atoms": 0.95, "density_g_per_cm3": 6.47, "volume_Å3_per_atom": 14.69, "magnetic_order": "antiferromagnetic", "kind_of_order_is_decided_in_this_method": false, "net_moment_μB_per_formula_unit": 0.0, "formation_energy_with_spin_orbit_eV_per_atom": -0.877, "band_gap_with_spin_orbit_eV": 0.0, "states_at_fermi_level_with_spin_orbit_per_eV_per_atom": 0.41, "dimensions_of_bonding": 3, "is_polar": false, "nearest_neighbours_Å": {"Ni–P": 2.26, "Ir–P": 2.38, "Ca–P": 2.99}, "neighbours": {"Ca": "8 P (4 at 2.99 and 4 at 3.01 Å) and 4 Ni at 3.03 Å", "Ni1": "4 P at 2.38 Å and 4 Ir at 2.80 Å [NiP₄ tetrahedron]", "Ni2": "5 P (4 at 2.26 and 1 at 2.27 Å) [distorted NiP₅ square pyramid]", "Ir": "4 P at 2.38 Å and 4 Ni at 2.80 Å [IrP₄ tetrahedron]", "P1 and P2": "4 Ni at 2.26 Å and 4 Ca at 2.99 Å", "P3": "3 Ni (1 at 2.27 and 2 at 2.38 Å), 2 Ir at 2.38 Å and 4 Ca at 3.01 Å"}, "shortest_distances_of_other_pairs_Å": {"Ca–Ir": 3.15, "Ni–Ni": 3.55, "Ca–Ca": 3.96, "Ir–Ir": 3.96}, "lowest_mixture_of_other_formulas": [{"formula": "CaNi2P2", "space_group": "I4/mmm", "share_of_atoms": 0.75, "formation_energy_eV_per_atom": -0.927, "structure_is_from": "the Materials Project"}, {"formula": "CaIr2P2", "space_group": "P3_221", "share_of_atoms": 0.25, "formation_energy_eV_per_atom": -1.026, "structure_is_from": "the Materials Project"}], "energy_above_that_mixture_meV_per_atom": 73}, "structure": {"cell": {"a": 3.959, "c": 9.374}, "sites": [["Ca", "2g", 0, 0.5, 0.2608], ["Ni", "1a", 0, 0, 0], ["Ni", "2g", 0, 0.5, 0.6162], ["Ir", "1b", 0.5, 0.5, 0], ["P", "1c", 0.5, 0.5, 0.5], ["P", "1d", 0, 0, 0.5], ["P", "2g", 0, 0.5, 0.8584]], "relaxed_in": "r²SCAN", "before_relaxation": {"source": "a calculated one from the Alexandria database", "space_group": "P-4m2", "cell": {"a": 4.019, "c": 9.315}, "sites": [["Ca", "2g", 0, 0.5, 0.261], ["Ni", "1a", 0, 0, 0], ["Ni", "2g", 0, 0.5, 0.6174], ["Ir", "1b", 0.5, 0.5, 0], ["P", "1c", 0.5, 0.5, 0.5], ["P", "1d", 0, 0, 0.5], ["P", "2g", 0, 0.5, 0.8614]]}}, "notes_on_the_results": {"notes": ["Through its 8 P, Ca shares faces with 4 Ca and 5 Ni, edges with 4 Ca, 2 Ni and 2 Ir, and corners with 4 Ca, 8 Ni and 4 Ir. Through its 4 P, Ni1 shares edges with 4 Ca and 4 Ir, and corners with 8 Ca and 8 Ni (Ni–P–Ni 112 to 124°). Through its 5 P, Ni2 shares faces with 5 Ca, edges with 4 Ni, and corners with 4 Ca, 6 Ni (Ni–P–Ni 122 to 124°) and 2 Ir. Through its 4 P, Ir shares edges with 4 Ca and 4 Ni, and corners with 8 Ca, 4 Ni and 4 Ir (Ir–P–Ir 112°).", "The formation energy is relative to fcc Ca, ferromagnetic fcc Ni, fcc Ir and black P (measured enthalpies usually start from red P or else from white P, which lies higher).", "The magnetic order is undecided, since the lowest states are too close to rank with confidence."]}, "run_times": {"relaxation_and_ground_state": ["The learned potential PET-OMat, first guess at the structure, which DFT may not use (10 atoms): 11 s on 4 vCPUs (AMD EPYC).", "r²SCAN single point, 5 runs (10 atoms): from 9 s (256 k-points, light settings) to 53 s (588 k-points, spin-polarised) on 4 vCPUs (AMD EPYC), summing to 1.9 min.", "r²SCAN single point, 7 runs (spin-polarised): from 16 s (20 atoms, 128 k-points, light settings) to 37 s (20 atoms, 400 k-points) on 16 vCPUs (AMD EPYC), summing to 2.7 min.", "r²SCAN relaxation, 2 runs (10 atoms, spin-polarised): 17 s (256 k-points, 6 steps) and 24 s (588 k-points, 4 steps) on 16 vCPUs (AMD EPYC).", "r²SCAN single point, 2 runs (20 atoms, 128 k-points, spin-polarised, light settings): 68 to 71 s each on 16 vCPUs (AMD EPYC).", "r²SCAN single point with band energies (20 atoms, 400 k-points, bands at 87 k-points, spin-polarised): 69 s on 16 vCPUs (AMD EPYC).", "r²SCAN single point with density of states (20 atoms, 64 k-points, 512-point k-mesh for the density of states, spin-polarised): 28 s on 16 vCPUs (AMD EPYC).", "r²SCAN+SOC single point with density of states (20 atoms, 64 k-points, 512-point k-mesh for the density of states): 75 s on 16 vCPUs (AMD EPYC).", "Together these used 2.4 vCPU-hours."]}}